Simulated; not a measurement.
{"material": "P6₃/mmc NbSe₂(0001) on P-6m2 TaN(10-10)", "family": "joints between two conductors", "design": {"substrate": "TaN P-6m2", "film": "NbSe2", "fit": 1}, "method": "One abrupt interface between two stoichiometric slabs in vacuum, at 0 K, with the film strained to the substrate. Indices are on the axes of each space group's standard setting. Each crystal was relaxed beforehand in r²SCAN+rVV10 in VASP. The learned potential PET-MAD ranked its faces and endings, and with D3 chose the arrangement, and but for magnetic metals and some other magnets set the film's thinning and inner displacements and each slab's far face, which DFT holds as they are. r²SCAN+rVV10 in our DFT code (PAW, 480 eV, dipole correction) relaxed up to 6 Å on each side of the interface, and the same atoms of each slab alone, for up to three pairs of endings. The values are those of the pair with the highest work of separation less the cost of its two cuts, which is the potential's less what the bare slabs gain in DFT.", "check_against_measurements": {"summary": "The works were compared with published values for 30 pairs. The 6 pairs of solid elements, whose values rest on estimated surface energies, were 0.27 J/m² off (root mean square), but the 24 of a metal on a carbide, nitride or boride, mostly measured as liquid drops and then raised by 28% (the median by which the solid metals' calculated surface energies exceed their liquids' measured surface tensions), were 1.3 J/m² too high on average, and their differences hardly beat predicting none (1.15 against 1.26 J/m²). The work functions of 41 faces, nearly all of elements, were 0.31 eV off, and 0.11 eV too low on average. Works between other compounds, and the distance, are unchecked. About a fifth of the library was added after this comparison: most of its magnets, ordered alloys and semimetals, every crystal of over 24 atoms, and those with Pr, Nd or a noble gas.", "properties": {"work of separation": {"bar": "missed, with an error in a change of 1.18 J/m², against a bar of 0.45 and 1.44 for predicting no change", "least_change_taken_as_resolved": "1.45 J/m²"}, "contact potential": {"bar": "missed, with an error in a change of 0.41 eV, against a bar of 0.30 and 0.82 for predicting no change", "least_change_taken_as_resolved": "0.45 eV"}}}, "warnings": ["Nothing tests how far the two crystals would react in time, or whether this interface could be grown. Other faces, endings or oxygen contents can give very different values."], "substrate": {"formula": "TaN", "space_group": "P-6m2", "lattice_lengths_A": [2.931, 2.931, 2.881], "face": "(10-10)", "cells_in_the_ending": 1, "outer_planes_before_relaxing": "N, Ta at 0.8 Å, N at 2.5 Å", "on_the_relaxed_bare_face": "each element's outermost atom lies at a depth of 0.0 Å for N and 0.6 Å for Ta", "bare_work_function_eV": 5.46}, "film": {"formula": "NbSe2", "space_group": "P6_3/mmc", "lattice_lengths_A": [3.467, 3.467, 12.687], "face": "(0001)", "cells_in_the_ending": 1, "outer_planes_before_relaxing": "Se, Nb at 1.7 Å", "on_the_relaxed_bare_face": "each element's outermost atom lies at a depth of 0.0 Å for Se and 1.7 Å for Nb", "note": "The lattice lengths are the unstrained crystal's, and the bare levels the strained film's.", "bare_work_function_eV": 5.74}, "fit": "5 cells of NbSe₂(0001) on 6 of TaN(10-10), with [1-100] along [1-210], in 50.7 Å² and 90 atoms; the film is strained by −0.3% and −2.4% in the plane and +0.8% along its normal", "values": {"work_of_separation_J_per_m2": 0.52, "shortest_distance_across_A": 3.09, "contact_potential_eV": 0.28}, "standard_errors": {}, "definitions": {"work_of_separation_J_per_m2": "The energy to part the interface into two relaxed slabs, with the film still strained.", "shortest_distance_across_A": "The shortest distance between an atom of the substrate and one of the film.", "contact_potential_eV": "The film's work function less the substrate's, on the bare faces that join."}, "search": ["the learned potential PET-MAD, with D3's dispersion, relaxed 32 placings, and has a work of separation of 0.74 J/m² for this one", "TaN ends, before relaxing and in one cell of its face, in N, Ta at 0.8 Å, N at 2.5 Å", "NbSe₂ ends, before relaxing and in one cell of its face, in Se, Nb at 1.7 Å"], "other_endings": [], "bonding": "shortest distance across 3.09 Å (Se–N, the film's atom first); contacts within 1.17 times their covalent radii and 0.7 Å of both atoms' shortest: Se–Ta 5.9 per nm² at 3.28–3.38 Å", "structure": {"cell_A": [[0.0, 5.861, 0.0], [-8.642, -2.93, 0.0], [0.0, 0.0, 36.0]], "symbols": "Ta N Ta N Ta N Ta N Ta N Ta N Ta N Ta N Ta N Ta N Ta N Ta N Ta N Ta N Ta N Ta N Ta N Ta N Ta N Ta N Ta N Ta N Ta N Ta N Ta N Ta N Ta N Ta N Ta N Ta N Se Nb Se Se Nb Se Se Nb Se Se Nb Se Se Nb Se Se Nb Se Se Nb Se Se Nb Se Se Nb Se Se Nb Se", "substrate_atoms": 60, "positions_from_the_learned_potential_A": [[-5.76, 2.93, 6.5], [-4.32, 1.47, 7.34], [-5.76, 1.47, 9.02], [-4.32, -0.0, 9.87], [-5.76, 2.93, 11.55], [-4.32, 1.47, 12.4], [-5.76, 1.47, 14.1], [-4.32, 0.0, 14.93], [-5.76, 0.0, 16.72], [-4.32, 1.47, 17.28], [-5.76, 0.0, 6.5], [-4.32, -1.46, 7.34], [-5.76, -1.46, 9.02], [-4.32, 2.93, 9.87], [-5.76, -0.0, 11.55], [-4.32, -1.47, 12.4], [-5.76, -1.47, 14.1], [-4.32, 2.93, 14.93], [-5.76, 2.94, 16.73], [-4.32, -1.46, 17.28], [-2.88, 2.93, 6.5], [-1.44, 1.47, 7.34], [-2.88, 1.47, 9.02], [-1.44, -0.0, 9.87], [-2.88, 2.93, 11.55], [-1.44, 1.47, 12.4], [-2.88, 1.46, 14.1], [-1.44, 0.0, 14.93], [-2.88, 0.0, 16.75], [-1.44, 1.47, 17.28], [-2.88, 0.0, 6.5], [-1.44, 4.4, 7.34], [-2.88, 4.4, 9.02], [-1.44, 2.93, 9.87], [-2.88, -0.0, 11.55], [-1.44, 4.4, 12.4], [-2.88, 4.4, 14.1], [-1.44, 2.93, 14.92], [-2.88, 2.93, 16.68], [-1.44, 4.4, 17.27], [-8.64, 0.0, 6.5], [-7.2, -1.46, 7.34], [-8.64, -1.46, 9.02], [-7.2, 2.93, 9.87], [0.0, 2.93, 11.55], [-7.2, -1.47, 12.4], [-8.64, -1.47, 14.1], [-7.2, 2.93, 14.93], [-0.0, 0.0, 16.75], [-7.2, -1.46, 17.28], [-8.64, -2.93, 6.5], [-7.2, 1.47, 7.34], [-8.64, 1.47, 9.02], [-7.2, -0.0, 9.87], [0.0, 5.86, 11.55], [-7.2, 1.47, 12.4], [-8.64, 1.47, 14.1], [-7.2, 0.0, 14.92], [-8.64, 0.0, 16.68], [-7.21, 1.47, 17.27], [-4.95, 1.0, 29.5], [-4.95, -0.96, 27.81], [-4.95, 1.0, 26.15], [-6.66, 0.03, 23.2], [-4.91, -0.94, 21.53], [-6.59, 0.04, 19.87], [-8.41, 1.0, 29.5], [-8.41, -0.96, 27.81], [-8.41, 1.0, 26.15], [-1.48, 2.95, 23.2], [-8.37, -0.92, 21.51], [-1.49, 2.98, 19.9], [-6.68, -1.93, 29.5], [-6.68, 1.97, 27.81], [-6.68, -1.93, 26.15], [-8.4, 2.98, 23.2], [-6.69, 1.99, 21.54], [-8.43, 2.96, 19.84], [-3.23, 3.93, 29.5], [-3.22, 1.97, 27.81], [-3.22, 3.93, 26.15], [-4.95, 2.96, 23.2], [-3.23, 2.01, 21.51], [-5.01, 2.97, 19.87], [-1.5, 1.0, 29.5], [-1.49, 4.9, 27.81], [-1.49, 1.0, 26.15], [-3.2, 0.05, 23.2], [-1.48, 4.92, 21.55], [-3.16, 0.03, 19.85]], "relaxed_positions_A": [[-5.76, 2.93, 6.5], [-4.32, 1.47, 7.34], [-5.76, 1.47, 9.02], [-4.32, -0.0, 9.87], [-5.76, 2.93, 11.55], [-4.32, 1.47, 12.4], [-5.76, 1.47, 14.1], [-4.32, 0.0, 14.93], [-5.76, 0.0, 16.7], [-4.32, 1.47, 17.26], [-5.76, 0.0, 6.5], [-4.32, -1.46, 7.34], [-5.76, -1.46, 9.02], [-4.32, 2.93, 9.87], [-5.76, 0.0, 11.55], [-4.32, -1.47, 12.4], [-5.76, -1.47, 14.1], [-4.32, 2.93, 14.93], [-5.76, 2.93, 16.71], [-4.32, -1.47, 17.26], [-2.88, 2.93, 6.5], [-1.44, 1.47, 7.34], [-2.88, 1.47, 9.02], [-1.44, -0.0, 9.87], [-2.88, 2.93, 11.55], [-1.44, 1.47, 12.4], [-2.88, 1.46, 14.1], [-1.44, 0.0, 14.93], [-2.88, 0.0, 16.72], [-1.44, 1.47, 17.26], [-2.88, 0.0, 6.5], [-1.44, 4.4, 7.34], [-2.88, 4.4, 9.02], [-1.44, 2.93, 9.87], [-2.88, 0.0, 11.55], [-1.44, 4.4, 12.4], [-2.88, 4.4, 14.1], [-1.44, 2.93, 14.92], [-2.88, 2.94, 16.68], [-1.44, 4.39, 17.26], [-8.64, 0.0, 6.5], [-7.2, -1.46, 7.34], [-8.64, -1.46, 9.02], [-7.2, 2.93, 9.87], [0.0, 2.93, 11.55], [-7.2, -1.47, 12.4], [-8.64, -1.47, 14.1], [-7.2, 2.93, 14.93], [-0.0, 0.0, 16.72], [-7.2, -1.46, 17.26], [-8.64, -2.93, 6.5], [-7.2, 1.47, 7.34], [-8.64, 1.47, 9.02], [-7.2, -0.0, 9.87], [0.0, 5.86, 11.55], [-7.2, 1.47, 12.4], [-8.64, 1.47, 14.1], [-7.2, 0.0, 14.93], [-8.64, 0.01, 16.68], [-7.2, 1.46, 17.26], [-4.96, 0.98, 29.7], [-4.96, -0.99, 28.02], [-4.96, 0.98, 26.35], [-6.65, 0.03, 23.35], [-4.89, -0.94, 21.67], [-6.61, 0.02, 20.0], [-8.42, 0.98, 29.7], [-8.41, -0.99, 28.02], [-8.41, 0.98, 26.35], [-1.48, 2.95, 23.36], [-8.37, -0.88, 21.65], [-1.48, 2.95, 20.0], [-6.69, -1.95, 29.7], [-6.68, 1.94, 28.02], [-6.68, -1.95, 26.35], [-8.4, 2.99, 23.33], [-6.7, 1.98, 21.68], [-8.41, 2.96, 19.99], [-3.23, 3.91, 29.7], [-3.23, 1.94, 28.02], [-3.23, 3.91, 26.35], [-4.95, 2.96, 23.35], [-3.23, 2.04, 21.65], [-4.99, 2.95, 20.0], [-1.5, 0.98, 29.7], [-1.5, 4.87, 28.02], [-1.5, 0.98, 26.35], [-3.2, 0.06, 23.33], [-1.47, 4.89, 21.68], [-3.18, 0.03, 19.99]], "largest_force_eV_per_A": 0.043}, "run_times": ["structure search with the learned potential PET-MAD and D3 (90 atoms): 100 s on 16 vCPUs (Intel Xeon).", "r²SCAN+rVV10 relaxation of a slab in our DFT code, 3 runs (30 to 90 atoms): 44 to 177 s each on 16 vCPUs (Intel Xeon).", "r²SCAN+rVV10 single point of a slab in our DFT code, 3 runs (30 to 90 atoms): 43 to 192 s each on 16 vCPUs (Intel Xeon)."]}